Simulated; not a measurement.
{"title": "Ligand's substitution by a radical, on α-cristobalite SiO₂(101) with 4.9 single silanols per nm²: first HfCl₄ binds at O–H and loses Cl as HCl; and in this step the radical OH replaces the grafted group's Cl, which leaves as a radical", "sort": "ligand's substitution by a radical", "process": "Steps of this sort occur in a plasma's half-cycle of atomic layer deposition. These molecules and this surface are one of many combinations that were calculated for comparison, and need not be a working process.", "equation": "O–HfCl₃* + OH → O–HfCl₂(OH)* + Cl", "notation": "A star marks what is bound to the surface. The atoms before a grafted atom count the surface's hydrogens that its ligands have taken, and it may be bonded to more.", "surface": "α-cristobalite SiO₂(101) with 4.9 single silanols per nm², carrying the product of O–H* + HfCl₄ → O–HfCl₃* + HCl. Its Hf atom is bonded to one O and one OH of the face's own", "molecules": ["HfCl₄, hafnium tetrachloride", "OH, hydroxyl radical"], "series": [{"series": "on several surfaces: first HfCl₄ binds at X–H and loses Cl as HCl; and in this step the radical OH replaces the grafted group's Cl, which leaves as a radical", "what_changes": "the surface", "here": "α-cristobalite SiO₂(101) with 4.9 single silanols per nm²"}, {"series": "on α-cristobalite SiO₂(101) with 4.9 single silanols per nm²: first MCl₄ binds at O–H and loses Cl as HCl; and in this step the radical OH replaces the grafted group's Cl, which leaves as a radical", "what_changes": "the central atom M", "here": "Hf"}, {"series": "on α-cristobalite SiO₂(101) with 4.9 single silanols per nm²: first HfL₄ binds at O–H and loses L as HL; and in this step the radical OH replaces the grafted group's L, which leaves as a radical", "what_changes": "the ligand L", "here": "Cl"}, {"series": "on α-cristobalite SiO₂(101) with 4.9 single silanols per nm²: first HfCl₄ binds at O–H and loses Cl as HCl; and in this step the radical R replaces the grafted group's Cl, which leaves as a radical", "what_changes": "the radical R", "here": "OH"}], "method": {"slab": "The slab was cut from the bulk crystal, with two sheets of tetrahedra. Its lowest layers are held at the bulk's places, and their cut bonds are capped with H. Its top was annealed with the learned potential PET-MAD-S 1.6, and r²SCAN+rVV10 then chose among several forms. The cell has r²SCAN+rVV10's own lattice constants. For this record DFT relaxed all but the 40 held atoms of the slab's 115 (HfSi₃₂H₁₅O₆₄Cl₃), in a periodic cell of 12.86 by 12.86 Å at 99° (1.63 nm²) that is 25 Å high.", "dft": "Plane-wave PAW DFT in our DFT code, with a cutoff of 540 eV (around which the plane waves fade out), the Γ point alone, Gaussian smearing of 0.01 eV and a dipole correction. Each gas is one molecule in a box, at the same cutoff. Structures were converged on r²SCAN+rVV10's own forces, to 0.03 eV/Å unless a doubt says otherwise, by our optimiser, in which a learned potential only chooses the next point. Each energy is then a single point with a search for lower electronic states, magnetic ones included. The values in HSE06-D3(BJ), rev-vdW-DF2 and RPBE are such single points on r²SCAN+rVV10's structures, and not those methods' own minima or saddles. RPBE has no dispersion term, so can put a state that dispersion binds, as it does a large adsorbed molecule, far too high.", "search": "Paths were searched with the potential PET-MAD (PET-MAD-S 1.6, learned from r²SCAN without spin), with D3(BJ) added. From 3 choices of reacting atoms it relaxed 224 poses with the bonds half made, tried to climb from 32 of them to saddles, and drove the bonds from 20 other starts, and found 20 paths, repeats included. 2 of the lowest paths were then tried in DFT. The record gives one that runs downhill from the gas if there is one, and otherwise the lowest, preferring those without side reactions. Each saddle has a negative curvature in DFT, and was followed down on both sides. A lower path, or another reaction altogether, may exist. Any barrier between the gas and the path's start wasn't searched for in DFT.", "zero_point_terms": "They are harmonic, from the vibrations of 9 atoms at and around the reacting bonds, with all the others held. Each is for r²SCAN+rVV10's own states, and needn't suit a method whose value is between others.", "warnings": "The optimiser's points go through the program's interface for dynamics, which can warn of a trajectory's energy whenever the search jumps to an unrelated structure. A real change of electronic state at a given structure shows against its single point, and is then listed as a doubt."}, "known_errors": ["This sort of step hasn't been checked against measurements. Where 17 of our saddles' energies from the gas were set against experiments, mostly for small molecules on silicon and metals, r²SCAN+rVV10 was off by 0.38 eV on average (70% of their mean size), and too low in 16. On the same structures the error was 0.30 eV (55%) in rev-vdW-DF2, 0.28 eV (51%) in RPBE.", "In 97 random steps of this kind, searched with one potential, a second search with twice the tries found a path more than 0.1 eV lower, or one with no barrier, in 16, where barriers averaged 0.9 eV. Three slower ones hadn't ended, and neither search can find a mechanism that wasn't among its routes.", "On our structures, mostly of non-metals, VASP's single points repeated 133 of r²SCAN+rVV10's barriers to 0.008 eV on average (1% of their mean size), and 159 reaction energies to 0.012 eV (1%). A finer k-mesh moved such values by under 0.01 eV on average (under 1%), and by 0.17 eV at most.", "Energies are electronic ones, extrapolated to no smearing, with no zero-point, thermal or entropy terms and no spin–orbit coupling. They hold for this slab and coverage, and the slab's size wasn't varied for this case."], "doubts": ["Some of these results are doubtful; see the notes after them."], "reacting_bonds": {"site_and_mechanism": "at the grafted Hf", "bonds_to_form": ["Hf112–O116"], "bonds_to_break": ["Hf112–Cl114"]}, "outcome": "One saddle was found on the path. The path's largest rise is from the adsorbed complex to the products apart.", "values": [{"quantity": "barrier", "definition": "The energy of the saddle less that of the adsorbed complex. The path itself starts 0.17 eV above the latter, and no barrier between those two was calculated.", "eV": {"r²SCAN+rVV10": 0.6, "HSE06-D3(BJ)": 0.56, "rev-vdW-DF2": 0.65, "RPBE": 0.55}, "agreement": "The slab's 3 methods with dispersion span 0.09 eV, or 15% of r²SCAN+rVV10's value.", "zero_point_term_to_add_eV": {"r²SCAN+rVV10": 0.01}}, {"quantity": "saddle's energy from the gas", "definition": "The energy of the saddle less that of the reactants apart. It's negative where the saddle lies below the gas's level.", "eV": {"r²SCAN+rVV10": -0.8, "HSE06-D3(BJ)": -0.68, "rev-vdW-DF2": -0.98, "RPBE": -0.55}, "agreement": "The slab's 3 methods with dispersion agree on the sign, and span 0.30 eV, or 37% of r²SCAN+rVV10's value. RPBE, without dispersion, has the same sign as r²SCAN+rVV10.", "zero_point_term_to_add_eV": {"r²SCAN+rVV10": 0.1}}, {"quantity": "reverse barrier", "definition": "The energy of the saddle less that of the path's end.", "eV": {"r²SCAN+rVV10": 0.02, "HSE06-D3(BJ)": 0.03, "rev-vdW-DF2": 0.01, "RPBE": -0.03}, "agreement": "The slab's 3 methods with dispersion span 0.02 eV.", "zero_point_term_to_add_eV": {"r²SCAN+rVV10": -0.01}}, {"quantity": "largest rise", "definition": "Each method's own largest rise from one state to a later one, between the reactants and the products, among the states that it calculated. In r²SCAN+rVV10 it's from the adsorbed complex to the products apart.", "eV": {"r²SCAN+rVV10": 0.96, "HSE06-D3(BJ)": 0.82, "rev-vdW-DF2": 1.03, "RPBE": 0.59}, "agreement": "The slab's 3 methods with dispersion span 0.21 eV, or 22% of r²SCAN+rVV10's value.", "zero_point_term_to_add_eV": {"r²SCAN+rVV10": 0.02}}, {"quantity": "adsorption energy, with the surface already a radical", "definition": "The energy of the adsorbed complex less that of the reactants apart. In that state the surface already has unpaired spins, so the gas isn't merely adsorbed. Only places near the reacting sites were searched.", "eV": {"r²SCAN+rVV10": -1.4, "HSE06-D3(BJ)": -1.24, "rev-vdW-DF2": -1.63, "RPBE": -1.1}, "agreement": "The slab's 3 methods with dispersion agree on the sign, and span 0.39 eV, or 28% of r²SCAN+rVV10's value. RPBE, without dispersion, has the same sign as r²SCAN+rVV10.", "zero_point_term_to_add_eV": {"r²SCAN+rVV10": 0.09}}, {"quantity": "reaction energy", "definition": "The energy of the products apart less that of the reactants apart. It's negative where the step releases energy. The surface after was relaxed from this path's end, and may not be in its lowest form.", "eV": {"r²SCAN+rVV10": -0.44, "HSE06-D3(BJ)": -0.42, "rev-vdW-DF2": -0.6, "RPBE": -0.5}, "agreement": "The slab's 3 methods with dispersion agree on the sign, and span 0.18 eV, or 41% of r²SCAN+rVV10's value. RPBE, without dispersion, has the same sign as r²SCAN+rVV10.", "zero_point_term_to_add_eV": {"r²SCAN+rVV10": 0.1}}, {"quantity": "reaction energy before anything leaves", "definition": "The energy of the path's end less that of the reactants apart.", "eV": {"r²SCAN+rVV10": -0.82, "HSE06-D3(BJ)": -0.71, "rev-vdW-DF2": -1.0, "RPBE": -0.51}, "agreement": "The slab's 3 methods with dispersion agree on the sign, and span 0.29 eV, or 35% of r²SCAN+rVV10's value. RPBE, without dispersion, has the same sign as r²SCAN+rVV10.", "zero_point_term_to_add_eV": {"r²SCAN+rVV10": 0.11}}, {"quantity": "desorption energy of what leaves", "definition": "The energy of the products apart less that of the path's end. It includes the surface's relaxation afterwards, and no barrier to it was searched for.", "eV": {"r²SCAN+rVV10": 0.38, "HSE06-D3(BJ)": 0.29, "rev-vdW-DF2": 0.4, "RPBE": 0.01}, "agreement": "The slab's 3 methods with dispersion agree on the sign, and span 0.11 eV, or 29% of r²SCAN+rVV10's value.", "zero_point_term_to_add_eV": {"r²SCAN+rVV10": -0.01}}], "rate_constants": {"about": "log₁₀ of rates in s⁻¹ over one saddle at one site, by harmonic transition-state theory. Each takes its method's energies, and r²SCAN+rVV10's quantum vibrations of the atoms that the zero-point terms cover, with those under 50 cm⁻¹ raised to that. The spread is that of the methods with dispersion. It isn't the whole error, since tunnelling, other paths, anharmonic motion and the other atoms' entropy are left out. None is given where a barrier is too low for the theory, or from a molecule that the method binds by under 3kT. They haven't been checked against measurements, and aren't rates of growth or etching.", "tables": [{"of": "From the adsorbed complex over the saddle. The molecule can desorb instead, so this doesn't rank gases by how readily they react. The products lie above this saddle, so the whole step can be far slower.", "rates": [{"celsius": 100, "log10_per_second": {"r²SCAN+rVV10": 3.8, "HSE06-D3(BJ)": 4.3, "rev-vdW-DF2": 3.2, "RPBE": 4.4}, "spread_in_decades": 1.1}, {"celsius": 200, "log10_per_second": {"r²SCAN+rVV10": 5.5, "HSE06-D3(BJ)": 5.9, "rev-vdW-DF2": 5.0, "RPBE": 6.0}, "spread_in_decades": 0.9}, {"celsius": 300, "log10_per_second": {"r²SCAN+rVV10": 6.6, "HSE06-D3(BJ)": 7.0, "rev-vdW-DF2": 6.2, "RPBE": 7.0}, "spread_in_decades": 0.8}, {"celsius": 400, "log10_per_second": {"r²SCAN+rVV10": 7.4, "HSE06-D3(BJ)": 7.7, "rev-vdW-DF2": 7.0, "RPBE": 7.8}, "spread_in_decades": 0.7}]}]}, "notes": ["A separate search over sites and conformers found no product of this equation alone that lies more than 0.05 eV below this path's."], "states": {"about": "All of these are r²SCAN+rVV10's, unless a key names another method. An atom's number is its place in the cell, and a bonded neighbour is any atom within about 1.3 times the sum of the covalent radii, which at a saddle can be a mere contact. Energies count from the surface before the step, with any arriving gas far away. An imaginary wavenumber is from DFT's curvature along a direction that the optimiser's model gave, so its size is a lower limit. Stiff vibrations are the harmonic ones above 1300 cm⁻¹, of the atoms around the reacting bonds alone. Atoms' moments are Hirshfeld's. A slab's gap and edges are those of the whole thin slab at its k-points, surface states and underside included, so they aren't the material's own. Where a molecule has no bound empty level, its LUMO is a state of its box. The dipole is the whole cell's, and is positive where its positive end is on top.", "in_order": [{"state": "the surface before the step", "is": "a minimum", "lengths_Å": {"Hf112–Cl114": 2.36}, "stiff_vibrations_per_cm": [3567], "bonded_neighbours_Å": {"Hf112": "O98 1.92, O104 2.35, Cl113 2.33, Cl114 2.36, Cl115 2.38", "Cl114": "Hf112 2.36"}, "bader_charges_e": {"Hf112": 2.55, "Cl114": -0.65}, "gap_eV": {"r²SCAN+rVV10": 5.37, "HSE06-D3(BJ)": 6.35}, "band_edges_from_the_vacuum_eV": {"r²SCAN+rVV10": {"highest_filled": -8.23, "lowest_empty": -2.86}, "HSE06-D3(BJ)": {"highest_filled": -8.85, "lowest_empty": -2.5}}, "dipole_e_Å": -0.46}, {"state": "the arriving gas", "is": "a molecule of HO", "stiff_vibrations_per_cm": [3717], "bonded_neighbours_Å": {"O116": "H117 0.97"}, "bader_charges_e": {"O116": -0.56}, "moments_muB": {"molecule": 1.0, "O116": 0.96}, "homo_lumo_gap_eV": {"r²SCAN+rVV10": 2.34, "HSE06-D3(BJ)": 4.1}}, {"state": "the adsorbed complex", "is": "a minimum off the path, the lowest that was found with the gas whole, which may lie at another site", "energy_eV": -1.4, "lengths_Å": {"O116–Hf112": 1.87, "H117–Hf112": 2.83}, "stiff_vibrations_per_cm": [3609, 3966], "bonded_neighbours_Å": {"Hf112": "O116 1.87, O98 1.94, O104 2.38, Cl114 2.40, Cl113 2.58, Cl115 2.60", "O116": "H117 0.95, Hf112 1.87", "H117": "O116 0.95"}, "bader_charges_e": {"Hf112": 2.63, "O116": -1.23, "H117": 0.63, "sum over the atoms from the gas": -0.6}, "moments_muB": {"cell": 1.0, "Cl113": 0.52, "Cl115": 0.47}, "gap_eV": {"r²SCAN+rVV10": 1.56, "HSE06-D3(BJ)": 2.62}, "dipole_e_Å": 0.02}, {"state": "the path's start", "is": "a minimum", "energy_eV": -1.23, "lengths_Å": {"Hf112–O116": 2.13, "Hf112–Cl114": 2.59}}, {"state": "the saddle", "is": "a saddle", "energy_eV": -0.8, "lengths_Å": {"Hf112–O116": 1.96, "Hf112–Cl114": 4.43}, "angles_deg": {"Cl114–Hf112–O116": 45}, "imaginary_wavenumber_per_cm": 26, "stiff_vibrations_per_cm": [3626, 3859], "bonded_neighbours_Å": {"Hf112": "O98 1.94, O116 1.96, O104 2.33, Cl113 2.34, Cl115 2.40", "Cl114": "none", "O116": "H117 0.96, Hf112 1.96"}, "bader_charges_e": {"Hf112": 2.61, "Cl114": -0.12, "O116": -1.24}, "moments_muB": {"cell": 1.0, "Cl114": 0.82, "O88": 0.14}, "gap_eV": {"r²SCAN+rVV10": 1.24, "HSE06-D3(BJ)": 2.33}, "dipole_e_Å": -0.32}, {"state": "the path's end", "is": "a minimum", "energy_eV": -0.82, "lengths_Å": {"Hf112–O116": 1.97, "Hf112–Cl114": 5.05}, "stiff_vibrations_per_cm": [3551, 3836], "bonded_neighbours_Å": {"Hf112": "O98 1.93, O116 1.97, O104 2.32, Cl113 2.34, Cl115 2.40", "Cl114": "none", "O116": "H117 0.96, Hf112 1.97"}, "bader_charges_e": {"Hf112": 2.61, "Cl114": -0.1, "O116": -1.25}, "moments_muB": {"cell": 1.0, "Cl114": 0.85, "O88": 0.13}, "gap_eV": {"r²SCAN+rVV10": 1.14, "HSE06-D3(BJ)": 2.25}, "dipole_e_Å": -0.32}, {"state": "the surface after the step", "is": "a minimum", "lengths_Å": {"Hf112–O116": 1.98}, "stiff_vibrations_per_cm": [3577, 3846], "bonded_neighbours_Å": {"Hf112": "O98 1.92, O116 1.98, O104 2.31, Cl113 2.34, Cl115 2.40", "O116": "H117 0.96, Hf112 1.98"}, "bader_charges_e": {"Hf112": 2.61, "O116": -1.25}, "gap_eV": {"r²SCAN+rVV10": 5.66, "HSE06-D3(BJ)": 6.66}, "band_edges_from_the_vacuum_eV": {"r²SCAN+rVV10": {"highest_filled": -8.08, "lowest_empty": -2.42}, "HSE06-D3(BJ)": {"highest_filled": -8.72, "lowest_empty": -2.05}}, "dipole_e_Å": -0.24}, {"state": "the leaving gas", "is": "an atom of Cl", "bonded_neighbours_Å": {"Cl114": "none"}, "bader_charges_e": {"Cl114": 0.0}, "moments_muB": {"molecule": 1.0, "Cl114": 1.0}}]}, "structures": {"about": "Positions in Å of the reacting groups and the atoms that hold them, with the vacuum along +z. The slab is periodic in its plane, so two bonded atoms may be printed a cell apart. The minima and saddles are r²SCAN+rVV10's.", "the path's start": "O98 1.63 11.28 13.81; O104 4.67 11.36 14.09; Hf112 2.74 11.46 15.40; Cl113 1.10 11.63 17.06; Cl114 2.76 8.88 15.61; Cl115 3.48 13.72 15.63; O116 4.19 10.50 16.62; H117 3.94 10.23 17.51", "the saddle": "O98 1.64 11.17 13.84; O104 4.70 11.42 14.12; Hf112 2.76 11.40 15.40; Cl113 1.14 11.25 17.09; Cl114 2.08 7.04 15.05; Cl115 3.44 13.66 15.83; O116 3.76 9.81 15.93; H117 3.52 9.28 16.70", "the path's end": "O98 1.58 11.21 13.80; O104 4.70 11.34 14.09; Hf112 2.74 11.30 15.34; Cl113 1.19 11.09 17.07; Cl114 2.37 6.28 14.92; Cl115 3.46 13.53 15.84; O116 3.58 9.54 15.67; H117 3.19 8.94 16.31"}, "notes_on_the_results": {"doubts": ["In the adsorbed complex the surface's own atoms have moments of 1.0 μB in all, where they had almost none. So an electron has already passed, or a bond has opened, and any value that counts from that state isn't from the unreacted gas.", "Another proposed path, which might be lower, came to nothing in DFT. A fragment took another site first.", "At the saddle none of the step's own bonds is clearly forming or breaking: each is either well beyond a bond's length or little changed by the unstable mode, in which Cl114 moves most. So it's either a very loose saddle or that of another motion on the way, such as a group's turning. Values that rest on it are this path's, and a better path may lie lower."]}, "run_times": ["search for the lowest product with the learned potential PET-MAD and D3(BJ), 2 runs (117 atoms): 432 to 749 s each on 16 vCPUs (AMD EPYC).", "first guesses at the step's saddles with the learned potential PET-MAD and D3(BJ) (117 atoms): 359 s on 16 vCPUs (AMD EPYC).", "relaxations with a learned potential, and not DFT (115 atoms): 51 s on one shared H100.", "checks of the proposed structures with the learned potential PET-MAD and D3(BJ) (117 atoms): 31 s on 8 vCPUs (Intel Xeon).", "r²SCAN+rVV10 relaxation in our DFT code, with the learned potential PET-MAD choosing the steps, 13 runs (112 to 117 atoms): 25 to 677 s each on 16 vCPUs (AMD EPYC).", "r²SCAN+rVV10 single point in our DFT code, with a search for lower electronic states, 16 runs (112 to 117 atoms): 40 to 367 s each on 16 vCPUs (AMD EPYC, Intel Xeon).", "r²SCAN+rVV10 relaxation of a molecule in our DFT code, with the learned potential PET-MAD choosing the steps, 3 runs (1 to 5 atoms): 17 to 76 s each on 8 vCPUs (AMD EPYC).", "r²SCAN+rVV10 single point of a molecule in our DFT code, with a search for lower electronic states, 3 runs (1 to 5 atoms): 20 to 132 s each on 8 vCPUs (AMD EPYC).", "search for the step's paths with the learned potential PET-MAD and D3(BJ) (117 atoms): 6,254 s on 16 vCPUs (AMD EPYC).", "r²SCAN+rVV10 search for saddles and their ends in our DFT code, with the learned potential PET-MAD choosing the steps (117 atoms): 12,293 s on 16 vCPUs (AMD EPYC).", "rev-vdW-DF2 single point of a molecule in our DFT code, with a search for lower electronic states, 2 runs (1 to 2 atoms): 20 to 61 s each on 8 vCPUs (AMD EPYC).", "RPBE single point of a molecule in our DFT code, with a search for lower electronic states, 2 runs (1 to 2 atoms): 9 to 25 s each on 8 vCPUs (AMD EPYC).", "HSE06-D3(BJ) single point of a molecule in our DFT code, with a search for lower electronic states, 2 runs (1 to 2 atoms): 11 to 29 s each on 8 vCPUs (AMD EPYC).", "rev-vdW-DF2 single point in our DFT code, with a search for lower electronic states (115 atoms): 59 s on 16 vCPUs (Intel Xeon).", "RPBE single point in our DFT code, with a search for lower electronic states (115 atoms): 58 s on 16 vCPUs (Intel Xeon).", "HSE06-D3(BJ) single point in our DFT code, with a search for lower electronic states (115 atoms): 14 s on one H200.", "rev-vdW-DF2 single points on 4 structures in our DFT code, with a search for lower electronic states (117 atoms): 287 s on 16 vCPUs (AMD EPYC).", "RPBE single points on 4 structures in our DFT code, with a search for lower electronic states (117 atoms): 299 s on 16 vCPUs (AMD EPYC).", "HSE06-D3(BJ) single points on 4 structures in our DFT code, with a search for lower electronic states (117 atoms): 51 s on one H200.", "r²SCAN+rVV10 force constants by finite differences in our DFT code, 5 runs (115 to 117 atoms): 361 to 1,600 s each on 16 vCPUs (AMD EPYC, Intel Xeon).", "r²SCAN+rVV10 force constants by finite differences in our DFT code, 2 runs (1 to 2 atoms): 64 to 90 s each on 8 vCPUs (AMD EPYC)."]}